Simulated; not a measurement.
{"formula": "MgNi4Sb", "space_group": "F-43m", "property": "optical response and colour of a metal", "method": {"name": "r²SCAN", "program": "dft", "known_error": "In our tests on 21 metals, its reflectance near 633 nm missed the measured one by 4 percentage points in the median, but by 19 to 28 in copper, TiN and AuAl₂, and in an earlier test by 38 in VN."}, "notes": ["The spectrum is that of independent particles, without local fields or spin–orbit coupling. The free electrons' damping isn't calculated, but taken as 0.1 eV. The transitions between bands are smeared by 0.1 eV, and their lifetimes, which would smooth peaks and dips, are left out.", "A reflectance is a flat surface's at normal incidence, and the colour is that of its mirror reflection in daylight. They and ε are means over polarisations. The film is free-standing and has that mean ε, and the sunlight is AM1.5G. The sphere is far smaller than the wavelength, and a value for a range is a mean over photon energy. The dip is the lowest clear local minimum from 390 to 750 nm, and its place is only rough.", "The lowest plasmon is taken as the first energy at which ε₁ rises through zero with an ε₂ under 2, or under 5 if that zero is sharp. The strongest peak of energy loss can lie far higher. Over 8 eV ε₁ often grazes zero, so the plasmon can be many eV wide, and another zero could have counted. Its energy hasn't been tested against measurement."], "structure": {"cell": {"a": 6.807}, "sites": [["Mg", "4a", 0, 0, 0], ["Ni", "16e", 0.6251, 0.6251, 0.6251], ["Sb", "4c", 0.25, 0.25, 0.25]], "relaxed_in": "r²SCAN", "starting_structure": "a calculated one from the Alexandria database"}, "values": {"unscreened_plasma_energy_of_free_electrons_eV": 3.11, "lowest_plasmon_eV": 16.36, "interband_onset_eV": null, "reflectance_percent": {"450 nm": 52, "550 nm": 61, "633 nm": 61, "650 nm": 62}, "permittivity_at_633_nm": {"ε1": -5.6, "ε2": 25}, "dip_in_reflectance": {"wavelength_nm": 390, "reflectance_percent": 47}, "interband_ε2": {"0.5 eV": 131, "0.75 eV": 55, "1 eV": 41, "1.25 eV": 31, "1.5 eV": 23, "2 eV": 24, "3 eV": 12, "5 eV": 9.2}, "plasmonic_quality_−ε1/ε2_at_633_nm": 0.23, "colour_CIELAB": {"L*": 82, "a*": -1, "b*": 8, "C*": 8}, "sunlight_absorbed_by_an_opaque_piece_percent": 38, "daylight_through_a_10_nm_film_percent": 22, "absorption_of_a_small_sphere_in_water_um2_per_um3": {"400 to 700 nm": 16, "700 to 1350 nm": 4.7}, "mean_interband_ε2_from_800_to_2500_nm": 50}, "ground_state": {"method": "r²SCAN", "program": "dft", "energy_above_hull_meV_per_atom": 146, "magnetic_order": "none"}, "notes_on_the_results": {"notes": ["The mean ε₁ first rises through zero at 1.46 eV, but with an ε₂ of 22 that is too damped to count as a plasmon. The lowest zero that is sharp, or has little loss, is the plasmon at 16.36 eV.", "Up to 8 eV, the mean ε₂ of the transitions between bands has local peaks of 32 at 1.7 eV and 8.6 at 5.8 eV. It is already over 1 at 0.3 eV, the lowest energy that is looked at, so no onset is given. A clear window, in which it stays under 1 just above the plasmon, is looked for only where the plasmon lies under 5 eV.", "Between 0.5 and 5 eV, a small sphere of it in water absorbs with its most prominent peak at 4.24 eV, where its cross-section for each volume is 47 μm² per μm³ and ε is −1.2 + 9.1i. By 5 eV that cross-section has risen further, to 57. The sphere's plasmon needs ε₁ near −3.5 and a small ε₂."]}, "run_times": {"this_property": ["r²SCAN single point with independent-particle optics (6 atoms, 9×9×9 k-mesh, 95 bands, k·p interpolation between the k-points): 98 s on 4 vCPUs (Intel Xeon)."]}}